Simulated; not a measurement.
{"formula": "Eu2AgTe4", "space_group": "P-4m2", "property": "electric field gradients and quadrupole couplings", "method": {"name": "r²SCAN+rVV10", "program": "dft", "known_error": "In our tests on 74 crystals, none a known magnet or with a U, 83 quadrupole couplings lay typically 10% from the measured ones, but small ones can be far off, and in four salts with nearly degenerate d orbitals Fe's Mössbauer splittings were mostly 1.6 to 3 times too large."}, "notes": ["The gradients are for atoms at rest. Vzz is the tensor's principal value of largest size. A coupling is the size of eQVzz/h, for the isotope's tabulated quadrupole moment Q (Stone, IAEA, INDC(NDS)-0833, 2021). A site's number counts its element's sites in the structure's order.", "Spin–orbit coupling is left out, which can move the gradients at and beside Eu and Te. In our tests it moved some heavy elements' by next to nothing, and Bi's in Bi₂Se₃ by over half.", "We haven't compared a gradient at Eu with measurement, so the known error doesn't cover it.", "The gradients are those of the magnetic state, whose order, uneven filling of the orbitals or slight distortion can give a site a gradient or an asymmetry that the structure's symmetry forbids. Where it makes a site's atoms differ, the largest is given. An NQR line leaves out the hyperfine field of that order, which would split it.", "The remaining notes are on the crystal's structure and ground state.", "r²SCAN puts Eu's filled 4f levels too high, which narrows the gap of a compound of divalent Eu or closes it, and its volume can be 5% too small."], "caution": "Some of these results are doubtful; see the notes after them.", "structure": {"cell": {"a": 4.458, "c": 10.46}, "sites": [["Ag", "1a", 0, 0, 0], ["Eu", "2g", 0, 0.5, 0.2538], ["Te", "1c", 0.5, 0.5, 0.5], ["Te", "1d", 0, 0, 0.5], ["Te", "2g", 0, 0.5, 0.839]], "relaxed_in": "r²SCAN+rVV10", "starting_structure": "a calculated one, made by putting other elements into a structure from the Materials Project or the Crystallography Open Database and relaxing it with the learned potential PET-OMat"}, "values": {"sites": {"Ag": {"Vzz_1e21_V_per_m2": 0.5, "asymmetry": 0.0}, "Eu": {"Vzz_1e21_V_per_m2": 4.97, "asymmetry": 0.39, "Vzz_axis": "along c", "isotope": "151Eu", "quadrupole_coupling_size_MHz": 109, "highest_NQR_line_MHz": 31.7}, "Te1": {"Vzz_1e21_V_per_m2": -50.0, "asymmetry": 0.0}, "Te2": {"Vzz_1e21_V_per_m2": -46.9, "asymmetry": 0.0}, "Te3": {"Vzz_1e21_V_per_m2": -14.8, "asymmetry": 0.85}}}, "ground_state": {"method": "r²SCAN+rVV10", "program": "dft", "energy_above_hull_meV_per_atom": 0, "magnetic_order": "ferromagnetic"}, "notes_on_the_results": {"notes": ["At Ag, Te1, Te2 and Te3, a coarser mesh of k-points may change the gradient by up to a quarter, or by 0.04 × 10²¹ V/m² where it is small.", "Where the asymmetry is near 1, Vzz's sign and axis say little.", "The remaining notes are on the crystal's structure and ground state.", "r²SCAN+rVV10 can choose the wrong magnetic order in a metal."]}, "run_times": {"this_property": ["r²SCAN+rVV10 single point with electric field gradients, 2 runs (7 atoms, spin-polarised): 71 s (864 k-points) and 3.0 min (1,960 k-points) on 16 vCPUs (Intel Xeon)."]}}